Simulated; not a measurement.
{"formula": "La2CeN3", "space_group": "C2/c", "property": "orbital make-up of the electronic states", "method": {"name": "r²SCAN, with Löwdin's projections of the states", "program": "our DFT code", "known_error": "In our tests on 61 crystals, our DFT code and VASP agreed within 0.05 eV on a centre and 1 point on a share nine times in ten, but another choice of orbitals often changes a share by 10 to 60% of itself, and typically moves a centre by 0.1 eV, or by 0.3 for an early metal's d and 0.7 for a metal's p."}, "notes": ["Our DFT code projects the states on free atoms' orbitals, made orthogonal by Löwdin's method, and our own script averages over energy, so counts and shares are approximate.", "A shell's centre is the mean energy of the middle 80% of its filled states, over all its element's atoms, and its marks are the means around their 10% and 90% points. Its count includes its share of the bonds, so a formally empty shell has one too.", "What a shell has below the lowest energy that is counted, as in the 2s bands of N, O and F, is left out, so its count can be short.", "Energies are from the Fermi level, and states are counted down to −12 eV. A shell may have gaps between its marks, so its centre is a mean and needn't be a level. Weight in a distant band can pull a mark far out, and the centre too.", "Densities of states are of both spins, and are converged to about 5%, except beside narrow peaks and in dips. Those at the Fermi level are averaged over about 0.1 eV, so beside a steep edge they take in its tail.", "The rest of the states lies in shells that aren't named, such as most elements' outer s, or in no orbital, as between the atoms. Most metals' empty p shells aren't projected on, so their neighbours' counts and shares take in part of that weight.", "The d shells of La and Ce are wide enough to take in part of the neighbours' states, so their weight in the filled states and at the Fermi level can be too high.", "The f shell of La is empty in the free atom, so its count is mixed in from other states, and its weight in the filled states and at the Fermi level depends much on the projection.", "These states are calculated without spin–orbit coupling, which would split Ce 4f.", "The remaining notes are on the crystal's structure and ground state.", "r²SCAN leaves the 4f electron of trivalent Ce at the Fermi level, which can make an insulator a metal. A partly filled 4f shell has several states in r²SCAN, and a calculation can end in one that is up to 0.1 eV per atom above the lowest.", "r²SCAN can give a metal moments that are too large, or that the real one lacks, and can choose the wrong order."], "caution": "The crystal's structure or ground state is in some doubt; see the notes after the results.", "values": {"filled_shells": {"La 5d": {"electrons_per_atom": 1.4, "centre_eV": -2.44, "lower_mark_eV": -3.5, "upper_mark_eV": -0.8}, "La 4f": {"electrons_per_atom": 0.2, "centre_eV": -2.16, "lower_mark_eV": -3.2, "upper_mark_eV": -1.2}, "Ce 5d": {"electrons_per_atom": 1.6, "centre_eV": -2.6, "lower_mark_eV": -3.5, "upper_mark_eV": -1.3}, "Ce 4f": {"electrons_per_atom": 1.0, "centre_eV": -0.99, "lower_mark_eV": -2.6, "upper_mark_eV": 0.0}, "N 2p": {"electrons_per_atom": 4.0, "centre_eV": -2.39, "lower_mark_eV": -3.3, "upper_mark_eV": -1.5}}, "states_at_the_fermi_level_per_eV_per_atom": 0.57, "mean_states_per_eV_per_atom_in_ranges_from_the_fermi_level": {"−1.5 to 0 eV": 0.26, "−0.3 to 0 eV": 0.43, "0 to 0.3 eV": 0.4, "0 to 1.5 eV": 1.44}, "shares_at_the_fermi_level_percent": {"Ce 4f": 70, "La 5d": 19, "Ce 5d": 5, "N 2p": 3, "La 4f": 2, "the rest": 1}, "states_at_the_fermi_level_per_eV_per_atom_of_its_element": {"La 5d": 0.32, "La 4f": 0.035, "Ce 5d": 0.18, "Ce 4f": 2.41, "N 2p": 0.036}}, "structure": {"cell": {"a": 6.405, "b": 11.081, "c": 6.379, "beta": 109.43}, "sites": [["La", "4e", 0, 0.2485, 0.25], ["La", "4e", 0, 0.584, 0.25], ["Ce", "4e", 0, 0.9189, 0.25], ["N", "4c", 0.25, 0.25, 0], ["N", "8f", 0.2294, 0.0767, 0.499]], "relaxed_in": "r²SCAN", "starting_structure": "a calculated one from the Alexandria database"}, "ground_state": {"method": "r²SCAN", "program": "our DFT code", "energy_above_hull_meV_per_atom": 4, "magnetic_order": "antiferromagnetic", "kind_of_order_is_decided_in_this_method": false}, "notes_on_the_results": {"notes": ["Within 1.5 eV of the Fermi level the density of states, per eV and atom and averaged over about 0.1 eV, is highest (3.34) at +1.25 eV. It stays above half of that from +0.88 to +1.48 eV. Within 1.5 eV of the Fermi level it is lowest (0.003) at −0.80 eV.", "The remaining notes are on the crystal's structure and ground state.", "The magnetic order is undecided, since the lowest states are too close to rank with confidence."]}, "run_times": {"this_property": ["Our DFT code, r²SCAN single point with density of states (24 atoms, 144 k-points, 726-point k-mesh for the density of states, spin-polarised): 9.2 min on 16 vCPUs (AMD EPYC)."]}}